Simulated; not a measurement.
{"formula": "CaNi2O4", "space_group": "Cmcm", "property": "relaxed structure and formation energy", "method": {"name": "r²SCAN+U (U = 2.4 eV on Ni)", "program": "dft", "known_error": "On oxides and halides with a U in our tests, it missed measured formation enthalpies by 0.03 eV per atom and volumes by 1% on average. Its competing phases and elements may have used any of our builds. Put on one zero, their energies agreed within 0.13 meV per atom in nine of ten, but about one magnetic run in fifty ended in another state."}, "notes": ["A learned potential took the relaxation's first steps, and DFT finished it. No distortion of lower symmetry was looked for, except any that an order of spins or orbitals brings, so the crystal may be unstable against one.", "The hull is built from a list of measured and predicted phases of these elements, in the same method. Most of those were relaxed by a learned potential and then loosely by DFT, which in a few left the potential's cell as it was.", "The energies of the metals with a U, and of O₂, F₂ and Cl₂, each have a shift that is fitted to measured formation enthalpies.", "The states at the Fermi level are averaged over about 0.1 eV.", "A label such as O1 counts that element's sites, in the structure's order.", "The formation energy is relative to fcc Ca, Ni's fitted energy and O₂'s fitted energy.", "The relaxed crystal is itself among the listed phases, one from the Materials Project.", "r²SCAN+U can choose the wrong magnetic order, or give one to a crystal that really has none."], "caution": "Some of these results are doubtful; see the notes after them.", "values": {"formation_energy_eV_per_atom": -1.628, "energy_above_hull_meV_per_atom": 51, "band_gap_eV": 0.0, "states_at_fermi_level_per_eV_per_atom": 0.17, "unenhanced_sommerfeld_coefficient_mJ_per_K2_per_mol_of_atoms": 0.41, "density_g_per_cm3": 5.28, "volume_Å3_per_atom": 9.95, "magnetic_order": "ferromagnetic", "kind_of_order_is_decided_in_this_method": true, "net_moment_μB_per_formula_unit": 2.0, "dimensions_of_bonding": 3, "is_polar": false, "nearest_neighbours_Å": {"Ni–O": 1.87, "Ca–O": 2.23}, "neighbours": {"Ca": "8 O (2 at 2.23, 4 at 2.37 and 2 at 2.59 Å) [1 more O at 3.18 Å]", "Ni": "6 O at 1.87 to 2.12 Å [NiO₆ octahedron, uneven bonds, angles 82 to 98°]", "O1": "4 Ni at 2.12 Å and 2 Ca at 2.59 Å", "O2": "2 Ni at 1.87 Å (135° apart) and 2 Ca at 2.23 Å", "O3": "3 Ni (1 at 1.88 and 2 at 2.00 Å) and 2 Ca at 2.37 Å"}, "shortest_distances_of_other_pairs_Å": {"Ni–Ni": 2.93, "Ca–Ni": 3.01, "Ca–Ca": 3.03}, "lowest_mixture_of_other_formulas": [{"formula": "Ni7O8", "space_group": "Fm-3m", "share_of_atoms": 0.536, "formation_energy_eV_per_atom": -1.166, "structure_is_from": "our own calculations"}, {"formula": "CaO2", "space_group": "C2/c", "share_of_atoms": 0.268, "formation_energy_eV_per_atom": -2.259, "structure_is_from": "OQMD"}, {"formula": "Ca3Ni2O6", "space_group": "R-3c", "share_of_atoms": 0.196, "formation_energy_eV_per_atom": -2.285, "structure_is_by_analogy": true}], "energy_above_that_mixture_meV_per_atom": 51}, "structure": {"cell": {"a": 3.029, "b": 9.644, "c": 9.538}, "sites": [["Ca", "4c", 0, 0.106, 0.25], ["Ni", "8f", 0, 0.3612, 0.0685], ["O", "4a", 0, 0, 0], ["O", "4c", 0, 0.4359, 0.25], ["O", "8f", 0, 0.2692, 0.6056]], "relaxed_in": "r²SCAN+U (U = 2.4 eV on Ni)", "before_relaxation": {"source": "a calculated one from the Materials Project", "space_group": "Cmcm", "cell": {"a": 3.07, "b": 9.801, "c": 9.62}, "sites": [["Ca", "4c", 0, 0.1061, 0.25], ["Ni", "8f", 0, 0.3617, 0.0682], ["O", "4a", 0, 0, 0], ["O", "4c", 0, 0.4379, 0.25], ["O", "8f", 0, 0.2689, 0.6062]]}}, "notes_on_the_results": {"notes": ["Through its 8 O, Ca shares faces with 2 Ca, edges with 10 Ni, and corners with 2 Ca and 4 Ni. Through its 6 O, Ni shares edges with 5 Ca and 5 Ni, and corners with 2 Ca and 3 Ni (Ni–O–Ni 135 to 180°).", "Another structure of this formula, one from the Materials Project in space group Pnma, lies 41 meV per atom below the crystal. That structure has a formation energy of −1.669 eV per atom and 9.9 Å³ per atom, and is listed with 28 atoms in its primitive cell. On its own mesh of k-points, that structure's gap is zero in r²SCAN+U (a full calculation may find another magnetic order, and a gap that differs by about 1 eV).", "Occupations of the d shells' natural orbitals, out of 1 for each spin, with U = 2.4 eV on Ni: Ni, majority 1.00, 0.99 × 2, 0.95, 0.74 and minority 1.00 × 3, 0.30, 0.20.", "The electrons with a U may settle in several states, and this is the lowest that a search found in this cell.", "It has no gap, as the valence and conduction bands overlap, by at least 0.66 eV.", "The crystal comes out as a metal with its U, which suits insulators: a U favours moments, and an order of charges or orbitals that would open a gap can be missed."]}, "run_times": {"relaxation_and_ground_state": ["The learned potential PET-OMat, first guess at the structure, which DFT may not use (14 atoms): 10 s on 4 vCPUs (AMD EPYC).", "r²SCAN+U single point, 6 runs (14 atoms, spin-polarised): from 6 s (48 k-points, light settings) to 17 s (80 k-points) on 4 vCPUs, summing to 62 s.", "r²SCAN+U single point (14 atoms, 640 k-points, spin-polarised): 24 s on 16 vCPUs (Intel Xeon).", "r²SCAN+U search for the lowest filling of the orbitals, 3 runs (14 atoms, spin-polarised, light settings): from 10 s (20 k-points) to 19 s (24 k-points) on 4 vCPUs, summing to 48 s.", "r²SCAN+U relaxation (14 atoms, 288 k-points, spin-polarised, 5 steps): 4 s on one H100 GPU.", "r²SCAN+U relaxation (28 atoms, 144 k-points, spin-polarised, 6 steps): 64 s on 4 vCPUs (AMD EPYC 9R45).", "r²SCAN+U single point, 4 runs (14 atoms, 192 k-points, light settings): from 11 s to 35 s (spin-polarised) on 4 vCPUs (AMD EPYC), summing to 1.8 min.", "r²SCAN+U single point, 13 runs (spin-polarised): from 10 s (14 atoms, 192 k-points, light settings) to 2.1 min (56 atoms, 160 k-points) on 16 vCPUs (AMD EPYC), summing to 5.3 min.", "r²SCAN+U relaxation, 2 runs (spin-polarised, 6 steps): 40 s (28 atoms, 144 k-points) and 95 s (56 atoms, 72 k-points) on 16 vCPUs (AMD EPYC).", "r²SCAN+U single point with band energies, 2 runs (14 atoms, 640 k-points, spin-polarised): 63 s (bands at 274 k-points) and 88 s (bands at 22 k-points) on 4 vCPUs (Intel Xeon).", "r²SCAN+U single point with band energies, 3 runs (14 atoms, 640 k-points, spin-polarised): from 13 s (bands at 27 k-points) to 45 s (bands at 476 k-points) on 16 vCPUs (AMD EPYC), summing to 76 s.", "r²SCAN+U single point with band energies (14 atoms, 640 k-points, bands at 476 k-points, spin-polarised): 5 s on one H100 GPU.", "Together these used 3.0 vCPU-hours and 9 s of an H100."]}}